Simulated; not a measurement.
{"formula": "ZnInSb2", "space_group": "I-42d", "property": "plasma frequency and Fermi velocity", "method": {"name": "r²SCAN+rVV10", "program": "The DFT code and BoltzTraP2 26.3.1", "known_error": "In our tests on 28 metals, its plasma frequencies missed the measured ones by 13% in the median and were mostly too high, most of all in the magnets Fe and FeSn, at 1.7 and 2.6 times the measured."}, "notes": ["BoltzTraP2 interpolated the bands from 210 irreducible k-points. The sums over the Fermi surface are at 300 K, without spin–orbit coupling. The plasma frequency is Drude's, unscreened. All electrons are taken to have one mean free path λ, which isn't calculated. Correlations that make electrons heavier are left out."], "values": {"plasma_frequency_eV": 4.35, "rms_fermi_velocity_1e5_m_per_s": 6.4, "resistivity_times_mean_free_path_1e-16_ohm_m2": 18.6, "lowest_plasma_frequency_eV": 4.27, "highest_plasma_frequency_eV": 4.5, "resistivity_times_mean_free_path_along_best_axis_1e-16_ohm_m2": 17.7, "resistivity_times_mean_free_path_along_worst_axis_1e-16_ohm_m2": 19.2}, "structure": {"cell": {"a": 6.223, "c": 12.675}, "sites": [["Zn", "4a", 0, 0, 0], ["In", "4b", 0, 0, 0.5], ["Sb", "8d", 0.2214, 0.25, 0.125]], "relaxed_in": "r²SCAN+rVV10", "starting_structure": "a calculated one from the Alexandria database"}, "ground_state": {"method": "r²SCAN+rVV10", "program": "dft", "energy_above_hull_meV_per_atom": 92, "magnetic_order": "none"}, "notes_on_the_results": {"notes": ["The plasma frequency is 4.27 eV in the ab plane and 4.50 along c, with a root mean square of 4.35. On their own k-mesh, these sums have 0.54 states per eV and atom at the Fermi level.", "The resistivity times λ is 19.2 × 10⁻¹⁶ Ω m² in the ab plane and 17.7 along c, with a harmonic mean of 18.6."]}, "run_times": {"this_property": ["r²SCAN+rVV10 single point with band energies (8 atoms, 200 k-points, bands at 38 k-points): 28 s on 4 vCPUs (Intel Xeon).", "r²SCAN+rVV10 single point with band energies, 4 runs (8 atoms, 200 k-points): from 10 s (bands at 89 k-points) to 64 s (bands at 320 k-points) on 16 vCPUs (Intel Xeon), summing to 2.3 min.", "BoltzTraP2, band interpolation and Boltzmann transport, 3 runs (8 atoms, 6 bands): from 5 s (210 irreducible k-points) to 7 s (38 irreducible k-points) on 4 vCPUs (AMD EPYC), summing to 18 s.", "Together these used 40 vCPU-minutes."]}}